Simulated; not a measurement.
{"formula": "ZnGeP2", "space_group": "I-42d", "property": "point defect", "of": {"defect": "Al on Ge's site"}, "method": {"name": "HSE06 supercell at one k-point, with the atoms held where r²SCAN left them after a search in PBEsol, and corrected for its size", "program": "VASP 6.6.1, with our DFT code for the band gap and the permittivities, and pydefect 0.10.1 for the correction", "known_error": "Only two deep acceptors' levels were checked, which were 0.06 and 0.13 eV deeper than measured."}, "notes": ["Charges from +1 to −1 were calculated, in a supercell of 48 atoms whose images lie 10.1 Å apart. There, at one mean-value k-point, away from Γ, VASP relaxed seven defect structures with PBEsol, and then, with r²SCAN, the best at each charge that the defect held. A relaxation stops, often at its first step in the second functional, once it is predicted to gain under 4 meV more in the first or 8 meV in the second, and that gain is counted. One that runs out of steps may have up to 50 meV left. The size correction (after Kumagai and Oba) uses a static permittivity of 12.1 to 12.4 by axis.", "Only the nearest neighbours are listed, so longer bonds may be left out.", "A shallow level's depth isn't the hybrid's own, since the model takes its mass and permittivity from the study in r²SCAN.", "The remaining notes are on the crystal's structure and ground state.", "The gap in r²SCAN is typically 20 to 30% too narrow, by our tests."], "caution": "Some of these results are doubtful; see the notes after them.", "values": {"host_band_gap_eV": 1.89, "stable_charges": [0, -1], "transition_levels": [{"charges": "0/-1", "above_valence_band_eV": 0.03, "below_conduction_band_eV": 1.86, "kind": "shallow acceptor"}]}, "structure": {"cell": {"a": 5.447, "c": 10.73}, "sites": [["Zn", "4a", 0, 0, 0], ["Ge", "4b", 0, 0, 0.5], ["P", "8d", 0.2542, 0.25, 0.125]], "relaxed_in": "r²SCAN", "starting_structure": "a measured one from the Crystallography Open Database"}, "ground_state": {"method": "r²SCAN", "program": "our DFT code", "energy_above_hull_meV_per_atom": 0, "magnetic_order": "none"}, "notes_on_the_results": {"notes": ["VASP then ran HSE06 on two of the defect's structures and on the perfect cell, with the atoms held. Those are the states that were stable in r²SCAN or might become so, and the hybrid hasn't tested any other charge. The valence-band top is the perfect cell's highest level, moved by r²SCAN's step from its k-point to the true top, and the gap of 1.9 eV is HSE06's by our DFT code.", "As the Fermi level rises through the gap, the defect's charge goes from 0 to −1. (0/−1) is shallow: no deeper state of its hole was found, and a hydrogen-like model with a calculated band mass of 0.31 free-electron masses binds it by roughly 0.029 eV. No positive state was found to be stable in the gap.", "Counting from the valence-band top, the study from r²SCAN's energies, in the same gap, has (0/−1) shallow, about 0.029 eV from the valence-band top by a hydrogen-like model.", "At a charge of −1, it has 4 P at 2.34 Å, where Ge had 4 P at 2.33 Å.", "In HSE06 some of the charge is in a band at a charge of 0, so that state is left out.", "These further numbers aren't settled. A state at a charge of 0 isn't counted, since some of the charge is in a band. If it is counted, then by HSE06's own states, at 0 and −1, (0/−1) lies 0.11 eV above the valence-band top. The energy of so spread a hole depends on the cell. At its one k-point, the perfect crystal's highest filled level lies 0.25 eV below the valence-band top, and the hole gains up to 0.14 eV by exchange with itself.", "The remaining notes are on the crystal's structure and ground state.", "Learned potentials relaxed some other structures of this formula and put them higher, and DFT didn't calculate them, so one may still be lower."]}, "run_times": {"this_property": ["Our DFT code, r²SCAN single point (8 atoms, 75 k-points): 3 s on 4 vCPUs (AMD EPYC).", "Our DFT code, HSE06 single point with band energies (8 atoms, 5×5×5 k-mesh, bands at 3 k-points): 34 s on 16 vCPUs (AMD EPYC).", "Our DFT code, r²SCAN single point with band energies (8 atoms, 147 k-points, bands at 4 k-points): 4 s on 4 vCPUs (AMD EPYC).", "Our DFT code, r²SCAN DFPT Γ-point phonons, permittivity and Born charges with their ground state (8 atoms, 5×5×5 k-mesh, 6×6×6 k-mesh for the field's response in a reduced basis): 2.2 min on 16 vCPUs (Intel Xeon).", "pydefect, finite-size charge corrections, 7 runs: 2 to 3 s each on 4 vCPUs (Intel Xeon), summing to 15 s.", "Its runs, timed or not, include those on the perfect crystal, and the semilocal search for the defect's structures."]}}